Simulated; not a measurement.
{"series": "Dopants on 2.78% of the Cd sites of wurtzite CdSe (4.9×10²⁰ cm⁻³)", "what_changes": "the dopant", "about": "These values are gathered from the members' own records, and the series may have further members that aren't given here. A pair of members is compared in the methods that have both. The methods disagree on it if two put it in opposite orders, each by more than any stated margin, and it's otherwise too close to tell if one is within that margin. Signs are counted likewise. A percentage is null where the mean size is within the margin. Agreement between methods doesn't show that they're right.", "quantities": [{"quantity": "free electrons for each dopant, with holes negative", "methods_and_checks": ["Plane-wave PAW calculations in VASP 6.6.1 (our patched build) of ordered supercells with the undoped lattice, on r²SCAN's structures (with rVV10 in a layered host), with no spin–orbit coupling. Our own script unfolds their bands onto the host's."], "members": [{"member": "Al", "HSE06": 1.0, "r²SCAN": 1.0, "TASK": 1.0, "LAK": 1.0}, {"member": "Ga", "note": "In TASK it mixes so much with the band that its mass is rough.", "HSE06": 1.0, "r²SCAN": 1.0, "TASK": 1.0, "LAK": 1.0}, {"member": "In", "note": "In TASK it mixes so much with the band that its mass is rough.", "HSE06": 1.0, "r²SCAN": 1.0, "TASK": 1.0, "LAK": 1.0}], "agreement": {"margin": 0.15, "all methods": {"on_each_member's_sign": {"agree": 3, "disagree": 0}, "on_each_pair's_order": {"agree": 0, "disagree": 0, "too_close_to_tell": 3}}, "r²SCAN against HSE06": {"on_each_member's_sign": {"agree": 3, "disagree": 0}, "on_each_pair's_order": {"agree": 0, "disagree": 0, "too_close_to_tell": 3}, "mean_difference": 0.0, "mean_absolute_difference_as_percent_of_the_mean_size": 0.0, "mean_absolute_difference_in_changes_between_members_as_percent_of_their_mean_size": null}, "TASK against HSE06": {"on_each_member's_sign": {"agree": 3, "disagree": 0}, "on_each_pair's_order": {"agree": 0, "disagree": 0, "too_close_to_tell": 3}, "mean_difference": 0.0, "mean_absolute_difference_as_percent_of_the_mean_size": 0.0, "mean_absolute_difference_in_changes_between_members_as_percent_of_their_mean_size": null}, "LAK against HSE06": {"on_each_member's_sign": {"agree": 3, "disagree": 0}, "on_each_pair's_order": {"agree": 0, "disagree": 0, "too_close_to_tell": 3}, "mean_difference": 0.0, "mean_absolute_difference_as_percent_of_the_mean_size": 0.0, "mean_absolute_difference_in_changes_between_members_as_percent_of_their_mean_size": null}}}, {"quantity": "the change in the gap between the host's band edges, at the undoped lattice, in eV", "methods_and_checks": ["Plane-wave PAW calculations in VASP 6.6.1 (our patched build) of ordered supercells with the undoped lattice, on r²SCAN's structures (with rVV10 in a layered host), with no spin–orbit coupling. Our own script unfolds their bands onto the host's. None of these functionals has the carriers' dynamical screening, which narrows a real doped crystal's gap, and only the hybrid has part of their exchange. The gap's narrowing by carriers missed our check: for Si in β-Ga₂O₃ and Zn in GaAs, HSE06 gave only about 12% of that inferred from measurements, and the meta-GGAs about 5%. For 11 isovalent dopants in tetrahedral hosts and In₂O₃, HSE06's change of gap, with the lattice free, always had the measured sign, and a median error of 0.02 eV, or 18% (15 to 34% in the meta-GGAs). It missed our check on the differences between one host's dopants. The array's shape matters. For 147 dopants in two shapes of cell, scaled to one concentration, r²SCAN's change of gap differed by a median of 0.012 eV (28% of it), and for one in ten by over 0.04 eV, or more than its own size. The edges are the host's own, at Γ and at Γ, and each is the mean of any states that the dopant splits, at one k-point of the cell. Its own states, a split-off one or another valley may lie further into the gap."], "members": [{"member": "Al", "HSE06": -0.067, "r²SCAN": -0.023, "TASK": -0.04, "LAK": -0.024}, {"member": "Ga", "note": "In TASK it mixes so much with the band that its mass is rough.", "HSE06": -0.12, "r²SCAN": -0.083, "TASK": -0.129, "LAK": -0.083}, {"member": "In", "note": "In TASK it mixes so much with the band that its mass is rough.", "HSE06": -0.107, "r²SCAN": -0.069, "TASK": -0.114, "LAK": -0.065}], "agreement": {"margin": 0.01, "all methods": {"on_each_member's_sign": {"agree": 3, "disagree": 0}, "on_each_pair's_order": {"agree": 3, "disagree": 0}}, "r²SCAN against HSE06": {"on_each_member's_sign": {"agree": 3, "disagree": 0}, "on_each_pair's_order": {"agree": 3, "disagree": 0}, "mean_difference": 0.0397, "mean_absolute_difference_as_percent_of_the_mean_size": 40.5, "mean_absolute_difference_in_changes_between_members_as_percent_of_their_mean_size": 13.2}, "TASK against HSE06": {"on_each_member's_sign": {"agree": 3, "disagree": 0}, "on_each_pair's_order": {"agree": 3, "disagree": 0}, "mean_difference": 0.00367, "mean_absolute_difference_as_percent_of_the_mean_size": 14.6, "mean_absolute_difference_in_changes_between_members_as_percent_of_their_mean_size": 67.9}, "LAK against HSE06": {"on_each_member's_sign": {"agree": 3, "disagree": 0}, "on_each_pair's_order": {"agree": 3, "disagree": 0}, "mean_difference": 0.0407, "mean_absolute_difference_as_percent_of_the_mean_size": 41.5, "mean_absolute_difference_in_changes_between_members_as_percent_of_their_mean_size": 11.3}}}, {"quantity": "the change in the gap once the lattice is free, in eV", "methods_and_checks": ["Plane-wave PAW calculations in VASP 6.6.1 (our patched build) of ordered supercells with the undoped lattice, on r²SCAN's structures (with rVV10 in a layered host), with no spin–orbit coupling. Our own script unfolds their bands onto the host's. None of these functionals has the carriers' dynamical screening, which narrows a real doped crystal's gap, and only the hybrid has part of their exchange. The gap's narrowing by carriers missed our check: for Si in β-Ga₂O₃ and Zn in GaAs, HSE06 gave only about 12% of that inferred from measurements, and the meta-GGAs about 5%. For 11 isovalent dopants in tetrahedral hosts and In₂O₃, HSE06's change of gap, with the lattice free, always had the measured sign, and a median error of 0.02 eV, or 18% (15 to 34% in the meta-GGAs). It missed our check on the differences between one host's dopants. The array's shape matters. For 147 dopants in two shapes of cell, scaled to one concentration, r²SCAN's change of gap differed by a median of 0.012 eV (28% of it), and for one in ten by over 0.04 eV, or more than its own size. The edges are the host's own, at Γ and at Γ, and each is the mean of any states that the dopant splits, at one k-point of the cell. Its own states, a split-off one or another valley may lie further into the gap. To that is added the undoped host's change of gap, in r²SCAN, under the strain that would free the doped cell."], "members": [{"member": "Al", "HSE06": -0.068, "r²SCAN": -0.024, "TASK": -0.04, "LAK": -0.025}, {"member": "Ga", "note": "In TASK it mixes so much with the band that its mass is rough.", "HSE06": -0.12, "r²SCAN": -0.084, "TASK": -0.13, "LAK": -0.084}, {"member": "In", "note": "In TASK it mixes so much with the band that its mass is rough.", "HSE06": -0.122, "r²SCAN": -0.084, "TASK": -0.129, "LAK": -0.08}], "agreement": {"margin": 0.01, "all methods": {"on_each_member's_sign": {"agree": 3, "disagree": 0}, "on_each_pair's_order": {"agree": 2, "disagree": 0, "too_close_to_tell": 1}}, "r²SCAN against HSE06": {"on_each_member's_sign": {"agree": 3, "disagree": 0}, "on_each_pair's_order": {"agree": 2, "disagree": 0, "too_close_to_tell": 1}, "mean_difference": 0.0393, "mean_absolute_difference_as_percent_of_the_mean_size": 38.1, "mean_absolute_difference_in_changes_between_members_as_percent_of_their_mean_size": 14.8}, "TASK against HSE06": {"on_each_member's_sign": {"agree": 3, "disagree": 0}, "on_each_pair's_order": {"agree": 2, "disagree": 0, "too_close_to_tell": 1}, "mean_difference": 0.00367, "mean_absolute_difference_as_percent_of_the_mean_size": 14.5, "mean_absolute_difference_in_changes_between_members_as_percent_of_their_mean_size": 70.4}, "LAK against HSE06": {"on_each_member's_sign": {"agree": 3, "disagree": 0}, "on_each_pair's_order": {"agree": 2, "disagree": 0, "too_close_to_tell": 1}, "mean_difference": 0.0403, "mean_absolute_difference_as_percent_of_the_mean_size": 39.0, "mean_absolute_difference_in_changes_between_members_as_percent_of_their_mean_size": 13.0}}}, {"quantity": "the Fermi level's depth into the conduction band, in eV", "methods_and_checks": ["Plane-wave PAW calculations in VASP 6.6.1 (our patched build) of ordered supercells with the undoped lattice, on r²SCAN's structures (with rVV10 in a layered host), with no spin–orbit coupling. Our own script unfolds their bands onto the host's. The rise of the absorption edge, or of the Fermi level over the valence edge, missed our check: for 10 donors in oxides and GaN, HSE06's was always above the measured one, by a median of 0.24 eV, or 82%, and the meta-GGAs' by 0.23 to 0.29 eV. It had the right order in 39 of the 41 pairs of one lab's samples that differ by over 0.05 eV. Between two shapes of cell, for 120 donors and acceptors in r²SCAN, the dopant's effect on the Fermi level differed by a median of 0.006 eV (2% of its depth), and for one in ten by over 0.04 eV (9%). Its effect on the mass differed by under 4% of the mass for nine in ten."], "members": [{"member": "Al", "HSE06": 1.111, "r²SCAN": 1.086, "TASK": 0.948, "LAK": 1.005}, {"member": "Ga", "note": "In TASK it mixes so much with the band that its mass is rough.", "HSE06": 1.085, "r²SCAN": 1.053, "TASK": 0.868, "LAK": 0.972}, {"member": "In", "note": "In TASK it mixes so much with the band that its mass is rough.", "HSE06": 1.076, "r²SCAN": 1.046, "TASK": 0.838, "LAK": 0.965}], "agreement": {"margin": 0.03, "all methods": {"on_each_member's_sign": {"agree": 3, "disagree": 0}, "on_each_pair's_order": {"agree": 1, "disagree": 0, "too_close_to_tell": 2}}, "r²SCAN against HSE06": {"on_each_member's_sign": {"agree": 3, "disagree": 0}, "on_each_pair's_order": {"agree": 1, "disagree": 0, "too_close_to_tell": 2}, "mean_difference": -0.029, "mean_absolute_difference_as_percent_of_the_mean_size": 2.7, "mean_absolute_difference_in_changes_between_members_as_percent_of_their_mean_size": null}, "TASK against HSE06": {"on_each_member's_sign": {"agree": 3, "disagree": 0}, "on_each_pair's_order": {"agree": 1, "disagree": 0, "too_close_to_tell": 2}, "mean_difference": -0.206, "mean_absolute_difference_as_percent_of_the_mean_size": 18.9, "mean_absolute_difference_in_changes_between_members_as_percent_of_their_mean_size": null}, "LAK against HSE06": {"on_each_member's_sign": {"agree": 3, "disagree": 0}, "on_each_pair's_order": {"agree": 1, "disagree": 0, "too_close_to_tell": 2}, "mean_difference": -0.11, "mean_absolute_difference_as_percent_of_the_mean_size": 10.1, "mean_absolute_difference_in_changes_between_members_as_percent_of_their_mean_size": null}}}, {"quantity": "the electrons' optical mass, in free electron masses", "methods_and_checks": ["Plane-wave PAW calculations in VASP 6.6.1 (our patched build) of ordered supercells with the undoped lattice, on r²SCAN's structures (with rVV10 in a layered host), with no spin–orbit coupling. Our own script unfolds their bands onto the host's. The masses missed our check against measured plasma energies: for 10 pairs of host and dopant, HSE06's median error was 32%, and the meta-GGAs' 19 to 34%. In HSE06, Mo in In₂O₃ got no mass, and counts as a miss. P in Ge was within 1%, Sn in In₂O₃ about 10% too light, C in GaAs 45% too heavy, and Nb in SrTiO₃ 65% too light. Two labs' masses for Al in ZnO themselves differ by a factor of 1.8. Between two shapes of cell, for 120 donors and acceptors in r²SCAN, the dopant's effect on the Fermi level differed by a median of 0.006 eV (2% of its depth), and for one in ten by over 0.04 eV (9%). Its effect on the mass differed by under 4% of the mass for nine in ten."], "members": [{"member": "Al", "HSE06": 0.313, "r²SCAN": 0.334, "TASK": 0.343, "LAK": 0.339}, {"member": "Ga", "note": "In TASK it mixes so much with the band that its mass is rough.", "HSE06": 0.322, "r²SCAN": 0.35, "TASK": 0.379, "LAK": 0.354}, {"member": "In", "note": "In TASK it mixes so much with the band that its mass is rough.", "HSE06": 0.326, "r²SCAN": 0.355, "TASK": 0.401, "LAK": 0.358}], "agreement": {"margin": 0.03, "all methods": {"on_each_member's_sign": {"agree": 3, "disagree": 0}, "on_each_pair's_order": {"agree": 0, "disagree": 0, "too_close_to_tell": 3}}, "r²SCAN against HSE06": {"on_each_member's_sign": {"agree": 3, "disagree": 0}, "on_each_pair's_order": {"agree": 0, "disagree": 0, "too_close_to_tell": 3}, "mean_difference": 0.026, "mean_absolute_difference_as_percent_of_the_mean_size": 8.1, "mean_absolute_difference_in_changes_between_members_as_percent_of_their_mean_size": null}, "TASK against HSE06": {"on_each_member's_sign": {"agree": 3, "disagree": 0}, "on_each_pair's_order": {"agree": 0, "disagree": 0, "too_close_to_tell": 3}, "mean_difference": 0.054, "mean_absolute_difference_as_percent_of_the_mean_size": 16.9, "mean_absolute_difference_in_changes_between_members_as_percent_of_their_mean_size": null}, "LAK against HSE06": {"on_each_member's_sign": {"agree": 3, "disagree": 0}, "on_each_pair's_order": {"agree": 0, "disagree": 0, "too_close_to_tell": 3}, "mean_difference": 0.03, "mean_absolute_difference_as_percent_of_the_mean_size": 9.4, "mean_absolute_difference_in_changes_between_members_as_percent_of_their_mean_size": null}}}, {"quantity": "the electrons' optical mass over that of the undoped host's rigid bands with as many, less one, in %", "methods_and_checks": ["Plane-wave PAW calculations in VASP 6.6.1 (our patched build) of ordered supercells with the undoped lattice, on r²SCAN's structures (with rVV10 in a layered host), with no spin–orbit coupling. Our own script unfolds their bands onto the host's. Between two shapes of cell, for 120 donors and acceptors in r²SCAN, the dopant's effect on the Fermi level differed by a median of 0.006 eV (2% of its depth), and for one in ten by over 0.04 eV (9%). Its effect on the mass differed by under 4% of the mass for nine in ten."], "members": [{"member": "Al", "HSE06": 0.0, "r²SCAN": 1.0, "TASK": 1.0, "LAK": 1.0}, {"member": "Ga", "note": "In TASK it mixes so much with the band that its mass is rough.", "HSE06": 2.0, "r²SCAN": 5.0, "TASK": 12.0, "LAK": 5.0}, {"member": "In", "note": "In TASK it mixes so much with the band that its mass is rough.", "HSE06": 4.0, "r²SCAN": 7.0, "TASK": 18.0, "LAK": 6.0}], "agreement": {"margin": 8.0, "all methods": {"on_each_member's_sign": {"agree": 0, "disagree": 0, "too_close_to_tell": 3}, "on_each_pair's_order": {"agree": 0, "disagree": 0, "too_close_to_tell": 3}}, "r²SCAN against HSE06": {"on_each_member's_sign": {"agree": 0, "disagree": 0, "too_close_to_tell": 3}, "on_each_pair's_order": {"agree": 0, "disagree": 0, "too_close_to_tell": 3}, "mean_difference": 2.33, "mean_absolute_difference_as_percent_of_the_mean_size": null, "mean_absolute_difference_in_changes_between_members_as_percent_of_their_mean_size": null}, "TASK against HSE06": {"on_each_member's_sign": {"agree": 0, "disagree": 0, "too_close_to_tell": 3}, "on_each_pair's_order": {"agree": 0, "disagree": 0, "too_close_to_tell": 3}, "mean_difference": 8.33, "mean_absolute_difference_as_percent_of_the_mean_size": null, "mean_absolute_difference_in_changes_between_members_as_percent_of_their_mean_size": null}, "LAK against HSE06": {"on_each_member's_sign": {"agree": 0, "disagree": 0, "too_close_to_tell": 3}, "on_each_pair's_order": {"agree": 0, "disagree": 0, "too_close_to_tell": 3}, "mean_difference": 2.0, "mean_absolute_difference_as_percent_of_the_mean_size": null, "mean_absolute_difference_in_changes_between_members_as_percent_of_their_mean_size": null}}}, {"quantity": "the rise of the vertical absorption edge with electrons, at the undoped lattice, in eV", "methods_and_checks": ["Plane-wave PAW calculations in VASP 6.6.1 (our patched build) of ordered supercells with the undoped lattice, on r²SCAN's structures (with rVV10 in a layered host), with no spin–orbit coupling. Our own script unfolds their bands onto the host's. None of these functionals has the carriers' dynamical screening, which narrows a real doped crystal's gap, and only the hybrid has part of their exchange. The rise of the absorption edge, or of the Fermi level over the valence edge, missed our check: for 10 donors in oxides and GaN, HSE06's was always above the measured one, by a median of 0.24 eV, or 82%, and the meta-GGAs' by 0.23 to 0.29 eV. It had the right order in 39 of the 41 pairs of one lab's samples that differ by over 0.05 eV."], "members": [{"member": "Al", "HSE06": 1.196, "r²SCAN": 1.205, "TASK": 1.051, "LAK": 1.122}, {"member": "Ga", "note": "In TASK it mixes so much with the band that its mass is rough.", "HSE06": 1.118, "r²SCAN": 1.112, "TASK": 0.882, "LAK": 1.029}, {"member": "In", "note": "In TASK it mixes so much with the band that its mass is rough.", "HSE06": 1.121, "r²SCAN": 1.12, "TASK": 0.866, "LAK": 1.041}], "agreement": {"margin": 0.03, "all methods": {"on_each_member's_sign": {"agree": 3, "disagree": 0}, "on_each_pair's_order": {"agree": 2, "disagree": 0, "too_close_to_tell": 1}}, "r²SCAN against HSE06": {"on_each_member's_sign": {"agree": 3, "disagree": 0}, "on_each_pair's_order": {"agree": 2, "disagree": 0, "too_close_to_tell": 1}, "mean_difference": 0.000667, "mean_absolute_difference_as_percent_of_the_mean_size": 0.5, "mean_absolute_difference_in_changes_between_members_as_percent_of_their_mean_size": 19.2}, "TASK against HSE06": {"on_each_member's_sign": {"agree": 3, "disagree": 0}, "on_each_pair's_order": {"agree": 2, "disagree": 0, "too_close_to_tell": 1}, "mean_difference": -0.212, "mean_absolute_difference_as_percent_of_the_mean_size": 18.5, "mean_absolute_difference_in_changes_between_members_as_percent_of_their_mean_size": 141.0}, "LAK against HSE06": {"on_each_member's_sign": {"agree": 3, "disagree": 0}, "on_each_pair's_order": {"agree": 2, "disagree": 0, "too_close_to_tell": 1}, "mean_difference": -0.081, "mean_absolute_difference_as_percent_of_the_mean_size": 7.1, "mean_absolute_difference_in_changes_between_members_as_percent_of_their_mean_size": 19.2}}}, {"quantity": "the lattice's mean linear strain over the dopants' density, in Å³", "methods_and_checks": ["r²SCAN in VASP 6.6.1 (our patched build): the stress of an ordered supercell, relaxed at the undoped lattice, over the host's stiffness. Against measured lattices, for 17 dopants in Si, Ge, diamond, GaAs, GaSb and two oxides, the median error in the strain over the dopants' density was 0.25 Å³, or 9%, with every sign right, which passed our check. In those oxides, Nb's in SrTiO₃ was 1% too large, and Sn's in In₂O₃ 37% too small. It has no layered host."], "members": [{"member": "Al", "r²SCAN": -0.78}, {"member": "Ga", "note": "In TASK it mixes so much with the band that its mass is rough.", "r²SCAN": -0.51}, {"member": "In", "note": "In TASK it mixes so much with the band that its mass is rough.", "r²SCAN": 3.57}]}, {"quantity": "the scattering potential for electrons, in eV Å³", "methods_and_checks": ["Plane-wave PAW calculations in VASP 6.6.1 (our patched build) of ordered supercells with the undoped lattice, on r²SCAN's structures (with rVV10 in a layered host), with no spin–orbit coupling. Our own script unfolds their bands onto the host's. The array folds host states near the conduction edge onto each other, and the dopant's self-consistent potential mixes them. The scattering potential is the root-mean-square matrix element between those that first become nearly level, about 0.98 eV from the edge and 0.45 Å⁻¹ apart, times the cell's volume. Where a second band is nearly level at the same wavevector, the mean includes the element with it too, which may be zero by symmetry. In the Born approximation the rate of scattering between them goes as its square. It isn't a mobility, and says nothing of scattering between other states. It's left out where the dopant mixes them strongly with further levels. It hasn't been checked against measurements."], "members": [{"member": "Al", "HSE06": 78.0, "r²SCAN": 64.0, "TASK": 67.0, "LAK": 78.0}, {"member": "Ga", "note": "In TASK it mixes so much with the band that its mass is rough.", "HSE06": 240.0}, {"member": "In", "note": "In TASK it mixes so much with the band that its mass is rough.", "HSE06": 230.0, "r²SCAN": 220.0, "LAK": 220.0}], "agreement": {"margin": 10.0, "all methods": {"on_each_member's_sign": {"agree": 2, "disagree": 0}, "on_each_pair's_order": {"agree": 1, "disagree": 0}}, "r²SCAN against HSE06": {"on_each_member's_sign": {"agree": 2, "disagree": 0}, "on_each_pair's_order": {"agree": 1, "disagree": 0}, "mean_difference": -12.0, "mean_absolute_difference_as_percent_of_the_mean_size": 7.8, "mean_absolute_difference_in_changes_between_members_as_percent_of_their_mean_size": 2.6}, "LAK against HSE06": {"on_each_member's_sign": {"agree": 2, "disagree": 0}, "on_each_pair's_order": {"agree": 1, "disagree": 0}, "mean_difference": -5.0, "mean_absolute_difference_as_percent_of_the_mean_size": 3.2, "mean_absolute_difference_in_changes_between_members_as_percent_of_their_mean_size": 6.6}}}]}